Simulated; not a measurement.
{"formula": "K2Se", "space_group": "Fm-3m", "property": "the band gap in LAK, TASK, mTASK or HLE17, semilocal stand-ins for a hybrid", "method": {"name": "a meta-GGA made for gaps, starting from the crystal as relaxed in r²SCAN+rVV10", "program": "VASP 6.6.1", "settings": {"functional": "mTASK"}, "run_in": "mTASK", "in_general": "Each meta-GGA is self-consistent on the ground state's structure and magnetic order, without spin–orbit coupling. In our tests against measured gaps, mean errors for s–p semiconductors and wide-gap insulators were: TASK +0.1 and −0.5 eV, mTASK +0.4 and +0.5, LAK −0.2 and −2.4, HLE17 −0.3 and −1.7, and r²SCAN −0.6 and −2.5. All were low for oxides with empty d shells, and TASK averaged −0.7 in oxides and fluorides. VASP gives the levels, and our own scripts find the band edges. Any check in GPAW calls Libxc through a wrapper of our own for LAK and HLE17, and makes some of its PAW files afresh.", "caveats": ["Where Na or a heavier alkali is a main cation, and any other metal is Bi or of groups 1 and 2, mTASK can make a gap far too wide."]}, "notes": ["Where Na or a heavier alkali is a main cation, and any other metal is Bi or of groups 1 and 2, mTASK can make a gap far too wide. TASK gives CsK₂Sb 2.9 eV, and mTASK 3.4, for a measured 1.2 (as quoted by Aryal et al., 2025). In our 19 such crystals to which r²SCAN gives under 3.5 eV, TASK lay 1.1 eV over HSE06 on average, though HSE06 may itself be too low."], "structure": {"cell": {"a": 7.628}, "sites": [["K", "8c", 0.25, 0.25, 0.25], ["Se", "4a", 0, 0, 0]], "relaxed_in": "r²SCAN+rVV10", "starting_structure": "a measured one from the Crystallography Open Database"}, "values": {"band_gap_in_mTASK_in_eV": 5.88, "excess_of_the_least_direct_gap_over_the_band_gap_in_mTASK_in_eV": 0.15}, "notes_on_the_results": {"notes": ["Band gap in mTASK, by VASP, on the structure that r²SCAN+rVV10 gave: 5.88 eV, indirect, from X to Γ. The least direct gap is 6.03 eV, at Γ.", "Band gap in r²SCAN+rVV10 itself, by our DFT code in the ground state: 2.49 eV, indirect, from X to Γ."]}, "run_times": {"this_calculation": ["VASP, mTASK ground state and band-edge search (3 atoms, 5×5×5 k-mesh): 60 s on 16 vCPUs (Intel Xeon)."]}}